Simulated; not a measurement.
{"formula": "CuAu2PS4", "space_group": "P1", "property": "phonon spectrum", "method": {"name": "harmonic phonons by finite displacements in r²SCAN", "program": "The DFT code for the forces and phonopy 4.13 for the dynamical matrices, with our own scripts for the force constants, their interpolation and the sums", "known_error": "In our tests of r²SCAN on insulators without moments, the highest optical frequency at Γ, without any longitudinal shift, was typically 1.3% from the measured one (91 crystals) and the entropy at 298 K 1.2% (62), with nine in ten within about 6 and 4%, but one soft polar mode was 30% too low. Those tests had phonopy's usual interpolation, and not this one, which hasn't been tested against measurement. It's least sure for the softest sound waves, which it can make too stiff or too soft, and so for the displacements, above all in layers, chains or molecules."}, "notes": ["The force constants are from frozen waves at 8 distinct wavevectors, on a superlattice that is at least 11 Å across.", "The LO–TO splitting is from Born charges and ε∞ found by perturbation theory with r²SCAN.", "The optical frequencies at Γ are without the shift of the longitudinal modes.", "The sums over the modes are given whether or not the crystal survives to each temperature, and leave out anharmonicity and thermal expansion.", "An instability between the calculated wavevectors could be missed, as could a weak one to a uniform strain.", "The Debye temperature is that of a Debye spectrum with the same mean frequency, and can lie far from the usual one, which rests on the sound waves.", "Wavevectors q are in the reciprocal axes of the conventional cell.", "The values leave out spin–orbit coupling.", "The remaining notes are on the crystal's structure and ground state.", "r²SCAN puts Cu's and Ag's filled d levels too high, so such a compound's gap is typically 0.6 to 1.1 eV too narrow, and can close.", "With spin–orbit coupling a gap in r²SCAN is usually too narrow, so it needn't be nearer the real one than the gap without."], "values": {"has_imaginary_modes": false, "highest_frequency_cm-1": 525, "optical_frequencies_at_gamma_cm-1": [49, 57, 65, 71, 76, 93, 137, 145, 171, 191, 201, 244, 267, 305, 315, 333, 343, 378, 454, 483, 501], "highest_longitudinal_frequency_at_gamma_cm-1": 522, "frequencies_at_zone_boundary_cm-1": {"q = (1/2, 0, 1/2)": [28, 33, 44, 56, 61, 65, 68, 90, 95, 144, 149, 173, 200, 206, 239, 265, 298, 314, 333, 340, 376, 457, 496, 514], "q = (0, 1/2, 0)": [31, 38, 51, 57, 66, 67, 71, 77, 88, 136, 144, 170, 193, 211, 253, 268, 295, 317, 323, 346, 378, 458, 490, 525], "q = (1/2, 1/2, 0)": [31, 39, 50, 57, 64, 67, 71, 84, 90, 139, 153, 168, 193, 210, 243, 262, 292, 319, 328, 347, 379, 471, 494, 514], "q = (0, 1/2, 1/2)": [32, 39, 42, 56, 60, 62, 74, 88, 91, 136, 153, 166, 198, 210, 244, 259, 297, 318, 329, 344, 380, 468, 493, 510], "q = (1/2, 0, 0)": [32, 37, 42, 52, 65, 66, 70, 80, 89, 138, 158, 171, 199, 208, 240, 267, 304, 316, 321, 353, 372, 460, 499, 512], "q = (1/2, 1/2, 1/2)": [32, 42, 46, 56, 58, 68, 71, 88, 91, 131, 141, 169, 196, 215, 252, 264, 297, 312, 328, 353, 376, 465, 498, 513], "q = (0, 0, 1/2)": [35, 41, 47, 57, 59, 69, 71, 87, 94, 144, 165, 172, 201, 206, 237, 261, 298, 314, 328, 347, 376, 467, 496, 517]}, "dispersion_cm-1": {"(ζ, 0, 0)": {"ζ = 0": [0, 0, 0, 50, 57, 65, 71, 76, 93, 138, 146, 171, 191, 201, 244, 267, 305, 315, 333, 343, 378, 458, 489, 506], "ζ = 1/8*": [13, 16, 27, 50, 57, 65, 71, 77, 93, 139, 148, 170, 192, 202, 244, 266, 305, 315, 331, 345, 377, 458, 490, 507], "ζ = 1/4*": [23, 27, 41, 53, 59, 65, 71, 77, 91, 139, 152, 169, 195, 204, 243, 265, 304, 315, 327, 349, 376, 459, 494, 509], "ζ = 3/8*": [30, 34, 43, 53, 64, 66, 71, 79, 90, 139, 156, 170, 198, 207, 241, 266, 304, 316, 323, 352, 373, 460, 498, 511], "ζ = 1/2": [32, 37, 42, 52, 65, 66, 70, 80, 89, 138, 158, 171, 199, 208, 240, 267, 304, 316, 321, 353, 372, 460, 499, 512]}, "(0, ζ, 0)": {"ζ = 0": [0, 0, 0, 49, 58, 65, 71, 76, 94, 137, 146, 172, 191, 201, 244, 267, 305, 317, 334, 344, 379, 454, 483, 523], "ζ = 1/8*": [14, 17, 27, 51, 60, 65, 72, 76, 93, 137, 144, 170, 192, 202, 245, 267, 304, 317, 332, 345, 379, 455, 484, 523], "ζ = 1/4*": [24, 31, 42, 54, 63, 67, 73, 76, 90, 139, 142, 169, 192, 205, 248, 267, 300, 317, 329, 346, 378, 456, 487, 524], "ζ = 3/8*": [29, 37, 48, 56, 65, 67, 73, 77, 88, 137, 143, 169, 193, 209, 251, 268, 296, 317, 325, 346, 378, 457, 489, 524], "ζ = 1/2": [31, 38, 51, 57, 66, 67, 71, 77, 88, 136, 144, 170, 193, 211, 253, 268, 295, 317, 323, 346, 378, 458, 490, 525]}, "(0, 0, ζ)": {"ζ = 0": [0, 0, 0, 50, 57, 65, 71, 77, 95, 137, 147, 171, 191, 201, 244, 268, 305, 316, 333, 343, 378, 463, 484, 511], "ζ = 1/8*": [18, 19, 24, 50, 58, 64, 71, 79, 94, 139, 148, 171, 192, 202, 244, 266, 304, 316, 332, 344, 378, 463, 485, 512], "ζ = 1/4*": [29, 33, 40, 53, 61, 62, 71, 84, 92, 141, 153, 172, 196, 203, 242, 264, 302, 316, 329, 345, 377, 464, 490, 514], "ζ = 3/8*": [34, 39, 46, 55, 60, 66, 71, 88, 92, 143, 161, 172, 200, 205, 239, 262, 299, 314, 328, 346, 376, 466, 494, 516], "ζ = 1/2": [35, 41, 47, 57, 59, 69, 71, 87, 94, 144, 165, 172, 201, 206, 237, 261, 298, 314, 328, 347, 376, 467, 496, 517]}}, "density_of_states": {"bin_width_cm-1": 40, "percent_of_modes": [8, 22, 7, 8, 8, 5, 8, 8, 8, 4, 0, 4, 8, 0]}, "mean_frequency_cm-1": 210, "mean_frequency_by_element_cm-1": {"Cu": 103, "Au": 71, "P": 370, "S": 267}, "debye_temperature_of_the_mean_frequency_K": 404, "widest_gap_cm-1": 74, "branch_groups": [{"branches": 9, "range_cm-1": [0, 96], "kinetic_energy_percent": {"Au": 60, "Cu": 25, "S": 13}}, {"branches": 3, "range_cm-1": [129, 174], "kinetic_energy_percent": {"S": 65, "P": 16, "Cu": 13}}, {"branches": 2, "range_cm-1": [191, 215], "kinetic_energy_percent": {"S": 72, "P": 14, "Cu": 10}}, {"branches": 1, "range_cm-1": [237, 253], "kinetic_energy_percent": {"S": 83, "P": 12}}, {"branches": 1, "range_cm-1": [259, 268], "kinetic_energy_percent": {"S": 85}}, {"branches": 3, "range_cm-1": [292, 334], "kinetic_energy_percent": {"S": 91}}, {"branches": 1, "range_cm-1": [340, 353], "kinetic_energy_percent": {"S": 95}}, {"branches": 1, "range_cm-1": [372, 380], "kinetic_energy_percent": {"S": 93}}, {"branches": 1, "range_cm-1": [454, 472], "kinetic_energy_percent": {"P": 61, "S": 39}}, {"branches": 2, "range_cm-1": [483, 525], "kinetic_energy_percent": {"P": 60, "S": 40}}], "zero_point_energy_meV_per_atom": 39.1, "vibrational_free_energy_meV_per_atom": {"50 K": 38, "100 K": 33, "200 K": 12, "298 K": -19, "600 K": -153, "1000 K": -390}, "vibrational_entropy_J_per_K_mol_atoms": {"50 K": 6.2, "100 K": 13.8, "200 K": 25.6, "298 K": 34.0, "600 K": 50.4, "1000 K": 62.9}, "isochoric_heat_capacity_J_per_K_mol_atoms": {"50 K": 8.3, "100 K": 13.9, "200 K": 19.8, "298 K": 22.2, "600 K": 24.2, "1000 K": 24.7}, "isochoric_specific_heat_at_298_K_J_per_g_K": 0.288, "mean_on_site_force_constant_N_per_m": {"Cu": 52, "Au": 103, "P": 295, "S": 160}, "rms_displacement_along_one_axis_at_298_K_Å": {"Cu": 0.146, "Au": 0.13, "P": 0.094, "S": 0.112}, "rms_displacement_along_one_axis_at_0_K_Å": {"Cu": 0.057, "Au": 0.041, "P": 0.047, "S": 0.053}, "rms_displacement_by_axis_at_298_K_Å": {"Cu": {"a": 0.133, "b": 0.165, "c": 0.125}, "Au": {"a": 0.128, "b": 0.133, "c": 0.135}, "P": {"a": 0.094, "b": 0.093, "c": 0.098}, "S": {"a": 0.11, "b": 0.105, "c": 0.123}}}, "structure": {"cell": {"a": 5.914, "b": 5.968, "c": 6.129, "alpha": 118.1, "beta": 116.71, "gamma": 90.58}, "sites": [["Cu", "1a", 0, 0, 0], ["Au", "1a", 0.4802, 0.6387, 0.9466], ["Au", "1a", 0.4966, 0.7229, 0.4809], ["P", "1a", 0.7648, 0.2374, 0.4895], ["S", "1a", 0.0365, 0.5904, 0.6863], ["S", "1a", 0.4127, 0.2654, 0.2027], ["S", "1a", 0.697, 0.1824, 0.7728], ["S", "1a", 0.9074, 0.936, 0.291]], "relaxed_in": "r²SCAN", "starting_structure": "a calculated one from the Alexandria database"}, "ground_state": {"method": "r²SCAN", "program": "dft", "energy_above_hull_meV_per_atom": 57, "magnetic_order": "none"}, "notes_on_the_results": {"notes": ["For the interpolation, each force constant, apart from the dipoles' part, which is summed by Ewald's method, is shared among its pair's periodic images, with weights that fall as the seventh power of their distance, and the shares are then adjusted to meet Born and Huang's conditions of rotational invariance and zero stress. That leaves the modes at the superlattice's own wavevectors as they were calculated.", "The zone's boundary is listed only where a wave doubles the cell. The softest mode there has 83% of its kinetic energy on Au and 12% on S. Au moves furthest.", "The dispersion's lines are in the reciprocal axes of the conventional cell, and run from Γ up to the wave that doubles the primitive cell. A point with * is interpolated, which is least sure for the lowest branches, and can make a real mode imaginary, or an imaginary one real. At ζ = 0 the longitudinal modes have their shift for that direction."]}, "run_times": {"this_property": ["r²SCAN single point, 51 runs (8 atoms, 192 k-points): 33 to 48 s each on 4 vCPUs (Intel Xeon), summing to 33 min.", "r²SCAN single point, 175 runs (16 atoms, 96 k-points): 9 to 42 s each on 16 vCPUs, summing to 48 min.", "r²SCAN DFPT permittivity and Born charges with their ground state (8 atoms, 5×5×5 k-mesh, further k-points of its own for the field's response): 85 s on 16 vCPUs (Intel Xeon).", "phonopy, phonon spectrum and thermal properties from given force constants (8 atoms): 4 s on 4 vCPUs (AMD EPYC).", "phonopy, phonon spectrum and thermal properties from given force constants (8 atoms): 17 s on 1 vCPU (Intel Xeon).", "phonopy, phonon density of states from given force constants (8 atoms): 7 s on 1 vCPU (Intel Xeon).", "phonopy, phonon dispersion from given force constants (8 atoms): 1 s on 1 vCPU (Intel Xeon).", "Together these used 15 vCPU-hours."]}}